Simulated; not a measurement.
{"formula": "KFeTeO6", "space_group": "P312", "property": "band gap and magnetic moments under pressure", "method": {"name": "r²SCAN+U (U = 2.5 eV on Fe), from cells of slightly less and more volume with the shape and atoms relaxed, at 0 K", "program": "dft", "known_error": "In our tests of r²SCAN on nine mostly stiff crystals without moments, the gap's dE/d ln V was on average 1.0 eV from the measured one and its dE/dP 7 meV per GPa, though a soft crystal's error per GPa can be many times that, and those tests say nothing of a magnet's slopes."}, "notes": ["The slopes leave out spin–orbit coupling, which can change them.", "The remaining notes are on the crystal's structure and ground state.", "In our tests on oxides, the gap in r²SCAN with a U missed measured ones by 0.5 eV on average, and was about as often too wide as too narrow.", "r²SCAN+U can choose the wrong magnetic order, or give one to a crystal that really has none."], "caution": "The crystal's structure or ground state is in some doubt; see the notes after the results.", "values": {"gap_slope_with_pressure_meV_per_GPa": 37.0, "gap_slope_with_log_volume_eV": -1.65, "least_direct_gap_slope_with_log_volume_eV": -1.83, "log_moment_slope_with_log_volume": 0.31, "hydrostatic_bulk_modulus_GPa": 44.7}, "structure": {"cell": {"a": 5.046, "c": 6.013}, "sites": [["K", "1a", 0, 0, 0], ["Fe", "1d", "1/3", "2/3", 0.5], ["Te", "1f", "2/3", "1/3", 0.5], ["O", "6l", 0.009, 0.3871, 0.3227]], "relaxed_in": "r²SCAN+U (U = 2.5 eV on Fe)", "starting_structure": "a calculated one from the Alexandria database"}, "ground_state": {"method": "r²SCAN+U", "program": "dft", "energy_above_hull_meV_per_atom": 80, "band_gap_eV": 1.69, "band_gap_with_spin_orbit_eV": 1.69, "magnetic_order": "ferromagnetic", "kind_of_order_is_decided_in_this_method": false}, "notes_on_the_results": {"notes": ["With 2% less and more volume (steps of 0.02 in ln V), and the shape and atoms relaxed, in the same magnetic order, the pressure changes by +0.94 and −0.85 GPa, which is a bulk modulus of 44.7 GPa. Each 1% of volume changes a by 0.12% and c by 0.76%.", "The r²SCAN+U gap changes by +32 meV when squeezed and by −34 meV when stretched, so dE/d ln V is −1.65 eV and dE/dP is 37.0 meV per GPa.", "The least direct gap changes by +36 meV when squeezed and by −37 meV when stretched, so its dE/d ln V is −1.83 eV and its dE/dP is 41.0 meV per GPa.", "The integral of the spin density's size, which is 0.41 μB per atom, changes by −0.61% when squeezed and by +0.63% when stretched, so d ln m/d ln V is 0.31. The net moment doesn't change.", "The remaining notes are on the crystal's structure and ground state.", "The magnetic order is undecided, since the lowest states are too close to rank with confidence."]}, "run_times": {"this_property": ["r²SCAN+U relaxation in a fixed cell, 5 runs (9 atoms, 294 k-points, spin-polarised): from 6 s (2 steps) to 27 s (4 steps) on 16 vCPUs, summing to 64 s.", "r²SCAN+U single point with band energies, 3 runs (9 atoms, 294 k-points, bands at 43 k-points, spin-polarised): 16 to 17 s each on 4 vCPUs (AMD EPYC), summing to 50 s.", "Together these used 20 vCPU-minutes."]}}